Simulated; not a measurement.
{"formula": "Cs2Zr(IO3)6", "space_group": "R-3", "property": "core-level binding energy in X-ray photoemission", "of": {"line": "Cs 3d5/2"}, "method": {"name": "HSE06 without the valence electrons' spin–orbit coupling, with a core electron taken out of one atom in a supercell of 54 atoms, and the valence electrons relaxed (ΔSCF)", "program": "dft", "known_error": "In our tests without moments, this calculation in HSE06 put 15 measured lines of elements past Ti too low by 0.4 to 2.8 eV, and in our runs it put the 3d lines of Ba and Cs about 5 eV below estimates that add r²SCAN's shift to the metal's measured line, so only differences between one element's crystals should be set against measurements."}, "notes": ["The hole leaves the supercell charged. The DFT code adds 0.57 eV for its periodic images, with the electrons' permittivity of 3.6 to 3.7 that it gives in r²SCAN.", "Counted from the valence band's top, an energy tells as much of that top as of the atom's charge, and a spectrum that is counted from the Fermi level would lie higher.", "The energies are the calculation's own, with no measured line to set their scale. In the supercell, the DFT code's search for a lower state of the electrons was off. Satellites, vibrations and surfaces are left out.", "The remaining notes are on the crystal's structure and ground state.", "The gap in r²SCAN is typically 20 to 30% too narrow, by our tests."], "structure": {"cell": {"a": 11.858, "c": 11.83}, "sites": [["Cs", "6c", 0, 0, 0.3377], ["Zr", "3a", 0, 0, 0], ["I", "18f", 0.0187, 0.398, 0.7788], ["O", "18f", 0.0371, 0.1537, 0.1076], ["O", "18f", 0.0362, 0.5793, 0.3574], ["O", "18f", 0.0601, 0.5416, 0.1297]], "relaxed_in": "r²SCAN", "starting_structure": "a measured one from the Crystallography Open Database"}, "values": {"binding_energy_from_the_valence_band_top_eV": 717.32, "counted_from": "the valence band's top"}, "ground_state": {"method": "r²SCAN", "program": "dft", "energy_above_hull_meV_per_atom": 0, "magnetic_order": "none"}, "notes_on_the_results": {"notes": ["The same calculation in plain r²SCAN gives 721.01 eV. Part of that difference is the core's own, and alike in all of the element's crystals."]}, "run_times": {"this_property": ["HSE06 single point (27 atoms, 18 k-points): 28 s on 16 vCPUs (AMD EPYC).", "r²SCAN DFPT permittivity and Born charges with their ground state (27 atoms, 3×3×3 k-mesh, further k-points of its own for the field's response): 18 s on 16 vCPUs (AMD EPYC).", "pydefect, image-charge correction: 2 s on 4 vCPUs (AMD EPYC).", "HSE06 ΔSCF core-level binding energy from a ground state and a spin-polarised core-hole run (54 atoms, 9 k-points): 20 min on 16 vCPUs (AMD EPYC).", "r²SCAN single point (27 atoms, 18 k-points): 13 s on 4 vCPUs (AMD EPYC).", "r²SCAN ΔSCF core-level binding energy from a ground state and a spin-polarised core-hole run (54 atoms, 9 k-points): 76 s on 16 vCPUs (AMD EPYC).", "Together these used 5.8 vCPU-hours."]}}